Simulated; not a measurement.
{"formula": "C16H21ClNRu", "space_group": "P-1", "property": "relaxed structure and formation energy", "method": {"name": "r²SCAN+rVV10", "program": "dft", "known_error": "On molecular and organic crystals with hydrogen in our tests, none with a Hubbard U, it put 14 formation energies 0.1 eV per atom below their measured enthalpies, and made volumes 5% too small, on average. Its competing phases and elements may have used any of our builds. Put on one zero, their energies agreed within 0.13 meV per atom in nine of ten, but about one magnetic run in fifty ended in another state."}, "notes": ["The hull is built from a list of measured and predicted phases of these elements, in the same method. Most of those were relaxed by a learned potential and then loosely by DFT, which in a few left the potential's cell as it was.", "In our tests the cohesive energies of 22 transition metals missed by 0.4 eV per atom on average, and a compound carries its elements' errors in proportion.", "The formation energy leaves out zero-point energy, which matters with so much hydrogen, and in our tests those of compounds rich in N–H bonds lay 0.06 to 0.19 eV per atom below their measured enthalpies.", "The cohesive energy is relative to free atoms, and not to free molecules.", "An organic compound can lie far above the hull and still keep, since its bonds change only over high barriers.", "The groups are judged by their atoms' distances, and leave out bonds to metals.", "A label such as H1 counts that element's sites, in the structure's order.", "The formation energy is relative to N₂ molecules, H₂ molecules, hcp Ru, graphite and Cl₂ molecules.", "Our list of phases has no other structure of this formula, so none was compared."], "caution": "Some of these results are doubtful; see the notes after them.", "structure": {"cell": {"a": 9.17, "b": 9.331, "c": 10.088, "alpha": 63.58, "beta": 81.84, "gamma": 68.63}, "sites": [["N", "2i", 0.0931, 0.4406, 0.1473], ["H", "2i", 0.0087, 0.6189, 0.341], ["H", "2i", 0.0499, 0.7599, 0.1629], ["H", "2i", 0.0286, 0.1498, 0.282], ["H", "2i", 0.0605, 0.049, 0.0872], ["H", "2i", 0.0914, 0.1597, 0.7269], ["H", "2i", 0.1225, 0.57, 0.5511], ["H", "2i", 0.1265, 0.5381, 0.1365], ["H", "2i", 0.148, 0.9097, 0.5203], ["H", "2i", 0.2406, 0.9593, 0.1851], ["H", "2i", 0.2282, 0.9221, 0.0299], ["H", "2i", 0.2601, 0.6369, 0.5918], ["H", "2i", 0.3243, 0.4771, 0.527], ["H", "2i", 0.2891, 0.4287, 0.3188], ["H", "2i", 0.3402, 0.9258, 0.656], ["H", "2i", 0.3922, 0.0903, 0.2297], ["H", "2i", 0.4115, 0.1879, 0.5549], ["H", "2i", 0.4515, 0.5652, 0.756], ["H", "2i", 0.4107, 0.6299, 0.237], ["H", "2i", 0.4469, 0.5928, 0.0765], ["H", "2i", 0.4514, 0.9872, 0.8711], ["H", "2i", 0.4834, 0.7904, 0.868], ["Ru", "2i", 0.1357, 0.4419, 0.9385], ["C", "2i", 0.0426, 0.2658, 0.7584], ["C", "2i", 0.1129, 0.1563, 0.3422], ["C", "2i", 0.1526, 0.3033, 0.2846], ["C", "2i", 0.1681, 0.2798, 0.8258], ["C", "2i", 0.181, 0.0225, 0.4752], ["C", "2i", 0.187, 0.017, 0.0753], ["C", "2i", 0.2393, 0.5263, 0.5977], ["C", "2i", 0.2283, 0.1703, 0.9742], ["C", "2i", 0.2547, 0.3952, 0.7538], ["C", "2i", 0.2588, 0.3141, 0.364], ["C", "2i", 0.2891, 0.0317, 0.5523], ["C", "2i", 0.3275, 0.1789, 0.4959], ["C", "2i", 0.3558, 0.2156, 0.9935], ["C", "2i", 0.373, 0.3514, 0.8591], ["C", "2i", 0.4579, 0.1285, 0.1286], ["C", "2i", 0.4977, 0.4284, 0.8244], ["Cl", "2i", 0.1879, 0.7072, 0.8906]], "relaxed_in": "r²SCAN+rVV10", "before_relaxation": {"source": "a measured one from the Crystallography Open Database", "space_group": "P-1", "cell": {"a": 9.361, "b": 9.382, "c": 10.278, "alpha": 63.06, "beta": 82.78, "gamma": 68.67}, "sites": [["N", "2i", 0.0937, 0.4382, 0.1442], ["H", "2i", 0.0113, 0.6193, 0.3249], ["H", "2i", 0.0387, 0.7568, 0.1691], ["H", "2i", 0.0447, 0.1427, 0.2957], ["H", "2i", 0.0743, 0.0504, 0.0745], ["H", "2i", 0.0825, 0.182, 0.7259], ["H", "2i", 0.1166, 0.5766, 0.5664], ["H", "2i", 0.122, 0.534, 0.123], ["H", "2i", 0.1525, 0.926, 0.5181], ["H", "2i", 0.2262, 0.9791, 0.1736], ["H", "2i", 0.232, 0.9309, 0.0418], ["H", "2i", 0.2534, 0.6265, 0.5918], ["H", "2i", 0.2896, 0.4809, 0.5392], ["H", "2i", 0.2915, 0.4087, 0.315], ["H", "2i", 0.3288, 0.9418, 0.6428], ["H", "2i", 0.396, 0.0971, 0.2111], ["H", "2i", 0.3993, 0.1835, 0.5451], ["H", "2i", 0.4366, 0.5605, 0.771], ["H", "2i", 0.4388, 0.6048, 0.2379], ["H", "2i", 0.4647, 0.5937, 0.0854], ["H", "2i", 0.4657, 0.9732, 0.8773], ["H", "2i", 0.4951, 0.7951, 0.8755], ["Ru", "2i", 0.1329, 0.4445, 0.939], ["C", "2i", 0.0379, 0.2714, 0.7589], ["C", "2i", 0.1168, 0.153, 0.3452], ["C", "2i", 0.1552, 0.2983, 0.2825], ["C", "2i", 0.1625, 0.2844, 0.8273], ["C", "2i", 0.1811, 0.0245, 0.477], ["C", "2i", 0.1861, 0.0205, 0.0746], ["C", "2i", 0.2243, 0.5327, 0.5998], ["C", "2i", 0.2255, 0.1742, 0.9735], ["C", "2i", 0.2443, 0.4017, 0.7553], ["C", "2i", 0.2624, 0.3104, 0.3566], ["C", "2i", 0.2851, 0.0336, 0.5511], ["C", "2i", 0.3272, 0.176, 0.4932], ["C", "2i", 0.3508, 0.2203, 0.99], ["C", "2i", 0.3647, 0.3556, 0.8564], ["C", "2i", 0.4556, 0.1294, 0.1236], ["C", "2i", 0.4849, 0.4364, 0.8232], ["Cl", "2i", 0.182, 0.7061, 0.8956]]}}, "values": {"formation_energy_eV_per_atom": -0.108, "energy_above_hull_meV_per_atom": 134, "cohesive_energy_eV_per_atom": 4.74, "band_gap_eV": 1.12, "gap_is_direct": false, "least_direct_gap_eV": 1.15, "density_g_per_cm3": 1.68, "volume_Å3_per_atom": 9.0, "magnetic_order": "none", "covalent_groups_of_non_metals_per_formula_unit": {"C6H6N": 1, "C10H15": 1}, "dimensions_of_bonding": 0, "is_polar": false, "nearest_neighbours_Å": {"N–H": 1.02, "H–C": 1.08, "C–C": 1.39, "N–Ru": 2.08, "H–Cl": 2.39}, "neighbours": {"N": "1 H at 1.02 Å, 1 C at 1.41 Å and 2 Ru at 2.08 and 2.09 Å", "H1, H2, H3, H4, H5, H6, H8, H9, H10, H11, H12, H13, H14, H15, H16, H17, H18, H19, H20 and H21": "1 C at 1.08 to 1.10 Å", "H7": "1 N at 1.02 Å, facing 1 Cl at 2.39 Å (N–H···Cl 115°)", "Ru": "2 N at 2.08 and 2.09 Å, 5 C at 2.16 to 2.24 Å, 1 Cl at 2.51 Å and 1 Ru at 2.70 Å", "C1, C6, C7, C15 and C16": "3 H at 1.09 to 1.10 Å and 1 C at 1.49 Å", "C2, C5, C10, C11 and C12": "1 H at 1.08 Å and 2 C at 1.39 to 1.40 Å (C–C–C 119 to 121°)", "C3": "2 C at 1.39 and 1.40 Å and 1 N at 1.41 Å", "C4, C8, C9, C13 and C14": "3 C at 1.42 to 1.49 Å and 1 Ru at 2.16 to 2.24 Å", "Cl": "2 H at 2.39 and 2.40 Å (bonded to other atoms) and 1 Ru at 2.51 Å"}, "lowest_mixture_of_other_formulas": [{"formula": "CH4", "space_group": "I-43m", "share_of_atoms": 0.531, "formation_energy_eV_per_atom": -0.258, "structure_is_from": "the Materials Project"}, {"formula": "C", "share_of_atoms": 0.294}, {"formula": "NH4Cl", "space_group": "P-43m", "share_of_atoms": 0.15, "formation_energy_eV_per_atom": -0.706, "structure_is_from": "the Materials Project"}, {"formula": "Ru", "share_of_atoms": 0.025}], "energy_above_that_mixture_meV_per_atom": 134}, "measured": ["Measured at 130 K: a = 9.361 Å, b = 9.382 Å, c = 10.278 Å, α = 63.06°, β = 82.78° and γ = 68.67° (Hoover et al., Organometallics, 2007; COD 4073065). The relaxed volume is 3.9% smaller. In the measured cell, the relaxed fractional coordinates put every atom but H within 0.14 Å of its measured place, and every H within 0.33 Å. A measured place of H is often rough, above all where it was found with X-rays, which hardly see H and put it too near the atom that it is bonded to."], "notes_on_the_results": {"notes": ["DFT reaches this structure both by itself and after a learned potential has taken the relaxation's first steps. No distortion of lower symmetry was looked for, except any that an order of spins or orbitals brings, so the crystal may be unstable against one.", "Through its 2 N and 1 Cl, Ru shares an edge with 1 Ru. That count leaves out C.", "The strongest bonds, judged by their lengths, form separate Ru₂C₃₂N₂H₄₂Cl₂ groups, and the shortest contact between those is H–H at 2.17 Å. Between atoms other than H it is C–C at 3.43 Å.", "No lower state came from starting with parallel or opposed spins.", "The band gap is indirect, from the zone-boundary point k = (0.5, 0.5, 0.5) to the zone-boundary point k = (0, 0, 0.5). The least direct gap lies at the zone-boundary point k = (0.5, 0.5, 0.5). Here k is in the reciprocal axes of the conventional cell.", "In our tests on crystals of molecules, so narrow a gap in r²SCAN+rVV10 was typically 25 to 40% narrower than HSE06's."]}, "run_times": {"relaxation_and_ground_state": ["The learned potential PET-MAD, first guess at the structure, which DFT may not use (80 atoms): 31 s on 4 vCPUs (Intel Xeon).", "r²SCAN+rVV10 single point, 4 runs (80 atoms): from 6 s (12 k-points, light settings) to 31 s (18 k-points, spin-polarised) on 16 vCPUs, summing to 72 s.", "r²SCAN+rVV10 relaxation, 3 runs (80 atoms): from 49 s (12 k-points, 11 steps) to 81 s (18 k-points, 13 steps) on 16 vCPUs (Intel Xeon), summing to 3.2 min.", "r²SCAN+rVV10 single point with band energies, 2 runs (80 atoms, 18 k-points): 22 s (bands at 31 k-points) and 65 s (bands at 70 k-points) on 16 vCPUs.", "Together these used 95 vCPU-minutes."]}}